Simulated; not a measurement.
{"formula": "CuCd2F8", "space_group": "C2/m", "property": "magnetic ground state among collinear orders", "method": {"name": "r²SCAN", "program": "dft", "known_error": "On insulators without a U in our tests, it told rightly whether a magnet has a net moment or is an antiferromagnet in 124 of 135, missed measured ordered moments by 0.4 μB on average, and gave an order to 9 of 22 that really have none. Its competing phases and elements may have used any of our builds. Put on one zero, their energies agreed within 0.13 meV per atom in nine of ten, but about one magnetic run in fifty ended in another state."}, "notes": ["The moments are spins alone, and a site's is that within a sphere whose radius is about 0.4 of its atom's shortest bond.", "A label such as F3 counts that element's sites, in the structure's order."], "caution": "Some of these results are doubtful; see the notes after them.", "structure": {"cell": {"a": 9.227, "b": 7.071, "c": 4.416, "beta": 109.48}, "sites": [["Cu", "2a", 0, 0, 0], ["Cd", "4i", 0.338, 0, 0.6453], ["F", "4i", 0.1175, 0, 0.7595], ["F", "4i", 0.4078, 0, 0.1945], ["F", "8j", 0.1327, 0.1804, 0.2611]], "relaxed_in": "r²SCAN", "starting_structure": "a calculated one from the Alexandria database"}, "values": {"magnetic_order": "antiferromagnetic", "kind_of_order_is_decided_in_this_method": true, "net_moment_μB_per_formula_unit": 0.0, "site_moments_μB": {"Cu": [0.64, -0.64], "F3": [0.11, -0.11]}, "list_of_orders": [{"order": "the ground state's order (spins opposed in all of the Cu–Cu pairs at 4.42 Å and none at 5.81 Å)", "energy_meV_per_magnetic_atom": -8.1}, {"order": "spins opposed in none of the Cu–Cu pairs at 4.42 Å and all at 5.81 Å", "energy_meV_per_magnetic_atom": -6.4}, {"order": "spins opposed in all of the Cu–Cu pairs at 4.42 Å and half at 5.81 Å", "energy_meV_per_magnetic_atom": -6.1}, {"order": "spins opposed in none of the Cu–Cu pairs at 4.42 Å and half at 5.81 Å", "energy_meV_per_magnetic_atom": -5.0}, {"order": "parallel spins", "energy_meV_per_magnetic_atom": 0}]}, "ground_state": {"method": "r²SCAN", "program": "dft", "energy_above_hull_meV_per_atom": 37}, "notes_on_the_results": {"notes": ["By their coarse meshes of k-points, the list's energies can be several meV off.", "Spins are opposed in all of the Cu–Cu pairs at 4.42 Å and in none at 5.81 Å. The spins form alternating (001) layers, 4.2 Å apart.", "This is the lowest state found from seven collinear starts. The list's distances and energies, per Cu, are from rougher runs with fewer k-points, on the structure relaxed from parallel spins. With the full k-points, and relaxed only where that promised a gain, this state lies 8.1 meV per Cu below parallel spins. Relaxing this order promised next to no gain, so its structure is the one to which the parallel start relaxed. The list leaves out further states, from +0.2 up.", "Without a U, the gap in r²SCAN of a compound with moments on an open d shell can be several times too narrow."]}}